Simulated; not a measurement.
{"formula": "Y", "space_group": "P6_3/mmc", "property": "the elastic constants, and the bulk, shear and Young's moduli", "method": {"name": "small strains, starting from the crystal as relaxed in PBE", "program": "our DFT code", "run_in": "PBE", "as_run": ["Our DFT code strained the relaxed crystal, in PBE."], "in_general": "The cell is strained slightly along each independent direction, its atoms are relaxed, and the elastic constants are read from the stresses, in the ground state's own method and magnetic order. The moduli are Hill's means for a dense polycrystal at 0 K. They say how a perfect crystal gives at first, and nothing of when it yields or breaks. Our DFT code, VASP or ABINIT gives the forces and stresses, and our own scripts fit the constants to them. Outside our DFT code they also relax the atoms, and they correct VASP's stress for its cutoff."}, "notes": ["Our DFT code strained the relaxed crystal, in PBE."], "structure": {"cell": {"a": 3.657, "c": 5.676}, "sites": [["Y", "2c", "1/3", "2/3", 0.25]], "relaxed_in": "PBE", "starting_structure": "a measured one from the Crystallography Open Database"}, "values": {"bulk_modulus_in_GPa": 41, "shear_modulus_in_GPa": 26, "Young's_modulus_in_GPa": 65}, "notes_on_the_results": {"notes": ["Elastic constants in GPa (atoms relaxed under strains of about 2%, x along a and y in the plane of a and b): C₁₁ = 77.2, C₁₂ = 25.0, C₁₃ = 21.4, C₃₃ = 80.9, C₄₄ = 25.3.", "A polycrystal, by Hill's mean: bulk modulus 41.2 GPa, shear modulus 26.4 GPa, Young's modulus 65.3 GPa, Poisson's ratio 0.24."]}, "run_times": {"this_calculation": ["Our DFT code, PBE relaxation in a fixed cell for the elastic constants, 2 runs (2 atoms, 7,260 k-points, 1 step): 3 to 5 s each on 4 vCPUs.", "Our DFT code, PBE relaxation in a fixed cell for the elastic constants, 2 runs (2 atoms, 7,260 k-points, 3 steps): 10 to 16 s each on 16 vCPUs.", "Together these used 7.5 vCPU-minutes."]}}